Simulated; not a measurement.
{"formula": "CaFe4P12", "space_group": "Im-3", "property": "Bader charges", "method": {"name": "r²SCAN, with Bader's analysis of the density", "program": "our DFT code", "known_error": "In our tests on over 100 crystals, our DFT code's and VASP's mean charges of an element differed by 0.01 e in the median, and by about 0.3 e at most, in perchlorates, where our DFT code's match a calculation with all the electrons."}, "notes": ["A Bader charge is not an oxidation state: in a salt it's usually smaller, and in an alloy it also counts how the atoms share the space.", "Our own script averages the atoms' charges, and gives any maximum of the density on a bond between two like atoms of a non-metal or metalloid to those atoms.", "Electrons between the atoms, as in an electride, count as an atom's unless the density has a maximum there.", "The remaining notes are on the crystal's structure and ground state.", "r²SCAN puts the magnetic metals Cr, Fe and Co too low in energy beside many of their compounds, so one that has been made can seem unstable, most of all where that element is among its competing phases."], "caution": "The crystal's structure or ground state is in some doubt; see the notes after the results.", "values": {"mean_charges_e": {"Ca": 1.42, "Fe": 0.32, "P": -0.22}, "mean_basin_volumes_Å3": {"Ca": 11.9, "Fe": 10.1, "P": 15.3}}, "structure": {"cell": {"a": 7.782}, "sites": [["Ca", "2a", 0, 0, 0], ["Fe", "8c", 0.25, 0.25, 0.25], ["P", "24g", 0, 0.1489, 0.3529]], "relaxed_in": "r²SCAN", "starting_structure": "a calculated one from the Alexandria database"}, "ground_state": {"method": "r²SCAN", "program": "our DFT code", "energy_above_hull_meV_per_atom": 30, "magnetic_order": "ferromagnetic"}, "notes_on_the_results": {"notes": ["The remaining notes are on the crystal's structure and ground state.", "DFT often gives a metal weak moments that the real one lacks, so this one's may not be real."]}, "run_times": {"this_property": ["Our DFT code, r²SCAN single point with Bader charges (17 atoms, 8×8×8 k-mesh, spin-polarised): 27 s on 16 vCPUs (AMD EPYC)."]}}